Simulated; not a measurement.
{"formula": "C11H12N4O8Zn2", "space_group": "P-1", "property": "orbital make-up of the electronic states", "method": {"name": "r²SCAN+rVV10, with Löwdin's projections of the states", "program": "our DFT code", "known_error": "In our tests on 61 crystals, our DFT code and VASP agreed within 0.05 eV on a centre and 1 point on a share nine times in ten, but another choice of orbitals often changes a share by 10 to 60% of itself, and typically moves a centre by 0.1 eV, or by 0.3 for an early metal's d and 0.7 for a metal's p."}, "notes": ["Our DFT code projects the states on free atoms' orbitals, made orthogonal by Löwdin's method, and our own script averages over energy, so counts and shares are approximate.", "A shell's centre is the mean energy of the middle 80% of its filled states, over all its element's atoms, and its marks are the means around their 10% and 90% points. Its count includes its share of the bonds, so a formally empty shell has one too.", "In our tests against measurement (in arXiv:1505.05245 and arXiv:2007.11150), r²SCAN put the d states of Zn and Cd 1.6 to 3.2 eV too high.", "Energies are from the valence-band top, and states are counted down to −12 eV, or −17 for Zn 3d. A shell may have gaps between its marks, so its centre is a mean and needn't be a level. Weight in a distant band can pull a mark far out, and the centre too.", "The shares of the highest filled and the lowest empty state are means over any states that are degenerate with them. Those within 0.3 eV can differ, since a flatter band nearby can outweigh that state.", "The rest of the states lies in shells that aren't named, such as most elements' outer s, or in no orbital, as between the atoms. Most metals' empty p shells aren't projected on, so their neighbours' counts and shares take in part of that weight.", "The remaining notes are on the crystal's structure and ground state.", "The gap in r²SCAN+rVV10 is typically 20 to 30% too narrow, by our tests."], "caution": "Some of these results are doubtful; see the notes after them.", "values": {"filled_shells": {"Zn 3d": {"electrons_per_atom": 9.9, "centre_eV": -4.78, "lower_mark_eV": -6.3, "upper_mark_eV": -2.8}, "C 2p": {"electrons_per_atom": 2.4, "centre_eV": -5.76, "lower_mark_eV": -9.8, "upper_mark_eV": -1.8}, "O 2p": {"electrons_per_atom": 4.8, "centre_eV": -3.94, "lower_mark_eV": -7.9, "upper_mark_eV": -1.3}, "N 2p": {"electrons_per_atom": 3.5, "centre_eV": -5.24, "lower_mark_eV": -10.4, "upper_mark_eV": -1.4}, "H 1s": {"electrons_per_atom": 0.6, "centre_eV": -6.08, "lower_mark_eV": -9.7, "upper_mark_eV": -3.6}}, "shares_within_0.3_eV_of_the_valence_band_top_percent": {"C 2p": 51, "N 2p": 25, "O 2p": 21, "H 1s": 2, "the rest": 1}, "shares_within_0.3_eV_of_the_conduction_band_bottom_percent": {"C 2p": 68, "O 2p": 26, "N 2p": 2, "the rest": 4}, "shares_of_the_highest_filled_state_percent": {"C 2p": 52, "N 2p": 25, "O 2p": 20, "H 1s": 2, "the rest": 1}, "shares_of_the_lowest_empty_state_percent": {"C 2p": 68, "O 2p": 26, "N 2p": 2, "the rest": 4}}, "structure": {"cell": {"a": 7.558, "b": 8.7, "c": 11.013, "alpha": 80.48, "beta": 83.75, "gamma": 74.58}, "sites": [["Zn", "2i", 0.02, 0.2987, 0.3075], ["Zn", "2i", 0.1127, 0.0269, 0.6015], ["C", "2i", 0.0059, 0.9244, 0.9923], ["C", "2i", -0.004, 0.6212, 0.3669], ["C", "2i", 0.0391, 0.8727, 0.8685], ["C", "2i", 0.2209, 0.71, 0.2758], ["C", "2i", 0.2481, 0.5508, 0.2583], ["C", "2i", 0.3468, 0.2188, 0.8852], ["C", "2i", 0.3387, 0.6817, 0.5634], ["C", "2i", 0.3578, 0.7932, 0.2311], ["C", "2i", 0.4669, 0.4564, 0.8569], ["C", "2i", 0.4258, 0.2963, 0.1911], ["C", "2i", 0.4892, 0.5792, 0.494], ["O", "2i", 0.0364, 0.2373, 0.1443], ["O", "2i", 0.1331, 0.9409, 0.7866], ["O", "2i", 0.0971, 0.0926, 0.4129], ["O", "2i", 0.232, 0.6115, 0.634], ["O", "2i", 0.3283, 0.8305, 0.5468], ["O", "2i", 0.3332, 0.5239, 0.9177], ["O", "2i", 0.3568, 0.114, 0.6033], ["O", "2i", 0.359, 0.9311, 0.2482], ["N", "2i", 0.0573, 0.7527, 0.3473], ["N", "2i", 0.1062, 0.4933, 0.3153], ["N", "2i", 0.4004, 0.4666, 0.1986], ["N", "2i", 0.4945, 0.296, 0.8366], ["H", "2i", 0.0185, 0.1635, 0.93], ["H", "2i", 0.1322, 0.386, 0.5825], ["H", "2i", 0.2004, 0.0268, 0.3674], ["H", "2i", 0.255, 0.2934, 0.9473], ["H", "2i", 0.27, 0.2075, 0.8101], ["H", "2i", 0.3262, 0.2799, 0.1333], ["H", "2i", 0.4041, 0.0988, 0.9334], ["H", "2i", 0.4302, 0.0759, 0.6751], ["H", "2i", 0.4195, 0.3632, 0.5686], ["H", "2i", 0.4508, 0.1216, 0.5357], ["H", "2i", 0.4351, 0.7502, 0.8468], ["H", "2i", 0.4095, 0.2318, 0.2839]], "relaxed_in": "r²SCAN+rVV10", "starting_structure": "a measured one from the Crystallography Open Database"}, "ground_state": {"method": "r²SCAN+rVV10", "program": "our DFT code", "energy_above_hull_meV_per_atom": 159, "magnetic_order": "none"}, "notes_on_the_results": {"notes": ["What a shell has below the lowest energy that is counted, as in the 2s bands of N, O and F, is left out, so its count can be short. That limit may run through a band here, so the marks and centres of N 2p may depend on it.", "The remaining notes are on the crystal's structure and ground state.", "Its volume ends 7% smaller than in the measured structure from which it began."]}, "run_times": {"this_property": ["Our DFT code, r²SCAN+rVV10 single point with density of states (74 atoms, 36 k-points, 280-point k-mesh for the density of states): 4.0 min on 16 vCPUs (AMD EPYC)."]}}